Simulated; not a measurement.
{"formula": "Ca2Pt4Si3Sb", "space_group": "P-4m2", "property": "relaxed structure and formation energy", "method": {"name": "r²SCAN", "program": "our DFT code", "known_error": "On alloys and other crystals with few anions or none in our tests, it missed measured formation enthalpies by 0.05 eV per atom and volumes by 1.5% on average. Its competing phases and elements may have used any of our builds. Put on one zero, their energies agreed within 0.13 meV per atom in nine of ten, but about one magnetic run in fifty ended in another state."}, "notes": ["A learned potential took the relaxation's first steps, and DFT finished it. No distortion of lower symmetry was looked for, except any that an order of spins or orbitals brings, so the crystal may be unstable against one.", "The values with spin–orbit coupling rest on a further run, with no atom moved. All the others leave it out. In our tests on six compounds, our DFT code and VASP differed by 0.01 eV per atom on average in the coupling's effect on the formation energy.", "The hull is built from a list of measured and predicted phases of these elements, in the same method. Most of those were relaxed by a learned potential and then loosely by DFT, which in a few left the potential's cell as it was.", "In our tests the cohesive energies of 22 transition metals missed by 0.4 eV per atom on average, and a compound carries its elements' errors in proportion.", "The states at the Fermi level are averaged over about 0.1 eV.", "A label such as Pt1 counts that element's sites, in the structure's order.", "Our list of phases has no other structure of this formula, so none was compared."], "values": {"formation_energy_eV_per_atom": -0.897, "energy_above_hull_meV_per_atom": 87, "cohesive_energy_eV_per_atom": 5.24, "band_gap_eV": 0.0, "states_at_fermi_level_per_eV_per_atom": 0.39, "unenhanced_sommerfeld_coefficient_mJ_per_K2_per_mol_of_atoms": 0.92, "density_g_per_cm3": 9.47, "volume_Å3_per_atom": 18.7, "magnetic_order": "none", "formation_energy_with_spin_orbit_eV_per_atom": -0.878, "band_gap_with_spin_orbit_eV": 0.0, "states_at_fermi_level_with_spin_orbit_per_eV_per_atom": 0.4, "dimensions_of_bonding": 3, "is_polar": false, "nearest_neighbours_Å": {"Pt–Si": 2.38, "Pt–Sb": 2.6, "Ca–Pt": 3.25}, "neighbours": {"Ca": "8 Pt at 3.25 Å, 6 Si (4 at 3.28 and 2 at 3.38 Å) and 2 Sb at 3.38 Å [1 more Si at 3.64 Å]", "Pt1 and Pt2": "4 Si at 2.47 Å, 4 Pt at 3.04 Å and 4 Ca at 3.25 Å", "Pt3": "3 Si (1 at 2.38 and 2 at 2.60 Å), 2 Sb at 2.60 Å and 4 Ca at 3.25 Å", "Si1": "4 Pt at 2.60 Å, 4 Sb at 3.04 Å and 4 Ca at 3.38 Å [distorted cuboctahedron]", "Si2": "5 Pt (1 at 2.38 and 4 at 2.47 Å) and 4 Ca at 3.28 Å [1 more Ca at 3.64 Å]", "Sb": "4 Pt at 2.60 Å, 4 Si at 3.04 Å and 4 Ca at 3.38 Å [distorted cuboctahedron]"}, "shortest_distances_of_other_pairs_Å": {"Si–Si": 3.88}, "lowest_mixture_of_other_formulas": [{"formula": "CaPt2Si2", "space_group": "P4/nmm", "share_of_atoms": 0.625, "formation_energy_eV_per_atom": -1.013, "structure_is_by_analogy": true}, {"formula": "CaPtSb", "space_group": "Pnma", "share_of_atoms": 0.15, "formation_energy_eV_per_atom": -1.086, "structure_is_from": "the Materials Project"}, {"formula": "CaPt3Si2", "space_group": "C2/m", "share_of_atoms": 0.15, "formation_energy_eV_per_atom": -0.988, "structure_is_by_analogy": true}, {"formula": "PtSb2", "space_group": "Pa-3", "share_of_atoms": 0.075, "formation_energy_eV_per_atom": -0.53, "structure_is_from": "the Materials Project"}], "energy_above_that_mixture_meV_per_atom": 87}, "structure": {"cell": {"a": 4.306, "c": 10.087}, "sites": [["Ca", "2g", 0, 0.5, 0.2414], ["Pt", "1a", 0, 0, 0], ["Pt", "1b", 0.5, 0.5, 0], ["Pt", "2g", 0, 0.5, 0.6454], ["Si", "1c", 0.5, 0.5, 0.5], ["Si", "2g", 0, 0.5, 0.8809], ["Sb", "1d", 0, 0, 0.5]], "relaxed_in": "r²SCAN", "before_relaxation": {"source": "a calculated one from the Alexandria database", "space_group": "P-4m2", "cell": {"a": 4.319, "c": 10.211}, "sites": [["Ca", "2g", 0, 0.5, 0.2408], ["Pt", "1a", 0, 0, 0], ["Pt", "1b", 0.5, 0.5, 0], ["Pt", "2g", 0, 0.5, 0.6476], ["Si", "1c", 0.5, 0.5, 0.5], ["Si", "2g", 0, 0.5, 0.8803], ["Sb", "1d", 0, 0, 0.5]]}}, "notes_on_the_results": {"notes": ["The formation energy is relative to fcc Ca, fcc Pt, diamond Si and rhombohedral Sb.", "No lower state came from starting with parallel spins."]}, "run_times": {"relaxation_and_ground_state": ["The learned potential PET-MAD, first guess at the structure, which DFT may not use (10 atoms): 19 s on 4 vCPUs (Intel Xeon).", "Our DFT code, r²SCAN single point, 5 runs (10 atoms): from 8 s (192 k-points, light settings) to 21 s (486 k-points) on 4 vCPUs (AMD EPYC), summing to 79 s.", "Our DFT code, r²SCAN relaxation (10 atoms, 196 k-points, 5 steps): 20 s on 4 vCPUs (AMD EPYC).", "Our DFT code, r²SCAN single point with band energies (10 atoms, 256 k-points, bands at 126 k-points): 14 s on 16 vCPUs (AMD EPYC).", "Our DFT code, r²SCAN single point with density of states (10 atoms, 147 k-points, 1,176-point k-mesh for the density of states): 16 s on 4 vCPUs (AMD EPYC).", "Our DFT code, r²SCAN+SOC single point with density of states (10 atoms, 147 k-points, 1,176-point k-mesh for the density of states): 38 s on 16 vCPUs (Intel Xeon).", "Together these used 23 vCPU-minutes."]}}